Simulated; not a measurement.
{"formula": "ZrWMoO8", "space_group": "P3m1", "property": "large polarons", "method": {"name": "r²SCAN+rVV10, by Fröhlich's model and Feynman's solution of it, from the band masses, the Born charges and the vibrations at Γ, with the response to a field in r²SCAN", "program": "dft", "known_error": "In our tests on six simple semiconductors and halides, the electrons' coupling lay within 20% of the value that follows from measurements in five (listed by Devreese, arXiv:cond-mat/0004497) and was half of it in CuCl (whose measured phonon we took from memory), and holes, edges of d or f bands and compounds of Pb, Bi or Po weren't tested."}, "notes": ["Spin–orbit coupling is left out. Where an edge is made of the levels of W, other than s levels, it can change that carrier's mass severalfold, and the other values change with the mass.", "Masses are in electron masses, at the polar phonons' energy from each band edge, and α is the Fröhlich coupling. The model leaves out short-range forces, which can trap a carrier whatever its α.", "Here k is in the reciprocal vectors of the cell that is given.", "The remaining notes are on the crystal's structure and ground state.", "In a wide-gap oxide of Ti, V, Nb, Ta, Mo or W, the gap in r²SCAN+rVV10 is typically 0 to 15% below the measured edge of absorption, by our tests."], "caution": "Some of these results are doubtful; see the notes after them.", "structure": {"cell": {"a": 5.938, "c": 5.476}, "sites": [["Zr", "1a", 0, 0, 0], ["W", "1b", "1/3", "2/3", 0.3131], ["Mo", "1c", "2/3", "1/3", 0.689], ["O", "1b", "1/3", "2/3", 0.6272], ["O", "1c", "2/3", "1/3", 0.3783], ["O", "3d", 0.1671, 0.8329, 0.2132], ["O", "3d", 0.832, 0.168, 0.7893]], "relaxed_in": "r²SCAN+rVV10", "starting_structure": "a calculated one from the Materials Project"}, "values": {"electron_frohlich_coupling": 2.49, "electron_polaron_binding_meV": 190, "electron_polaron_mass_m_e": 1.9, "hole_frohlich_coupling": 5.37, "hole_polaron_binding_meV": 433, "hole_polaron_mass_m_e": null, "mean_longitudinal_polar_phonon_meV": 74}, "ground_state": {"method": "r²SCAN+rVV10", "program": "dft", "energy_above_hull_meV_per_atom": 58, "magnetic_order": "none"}, "notes_on_the_results": {"notes": ["ε∞ is 3.80 and ε₀ is 11.2, and 1/ε∞ − 1/ε₀, as a mean over directions, is 0.170. The longitudinal polar modes that screen most lie between 35 and 123 meV. One mean stands for them only roughly.", "Electrons, at Γ: the conductivity mass is 1.0, and α uses ⟨√m⟩² = 1.1, over 2 bands. Summed over the polar modes, α is 2.49, and with a mean phonon of 74 meV the length √(ħ/2mω) is 6.8 Å. The polaron is bound by 190 meV, and its mass is 1.9. With the band's anisotropy, the coupling adds to the polaron's mass, to first order, as α = 3.06 would in a round band. The bands' mixing, which is left out, would make the polaron heavier. By direction and band, the masses run from about 0.52 to 6.2 or more, so one mass stands for them only roughly.", "Holes, at a point near k = (0, 0.25, 0.12): the conductivity mass is 4.9, and α uses ⟨√m⟩² = 5.0. Summed over the polar modes, α is 5.37, and with a mean phonon of 74 meV the length √(ħ/2mω) is 3.2 Å. The polaron is bound by 433 meV, and its mass is 32. With the band's anisotropy, the coupling adds to the polaron's mass, to first order, as α = 6.50 would in a round band. By direction and band, the masses run from about 2.3 to 18 or more, so one mass stands for them only roughly. The polaron's mass counts as no value, since at so strong a coupling it rises steeply with any error in α, and the carrier may trap itself. At Γ the valence bands are within 0.03 eV of this edge, which a parabola with that conductivity mass wouldn't be, so the holes' values are rough.", "Each band within 0.12 eV of an edge is calculated out to 0.4 Å⁻¹ from it, and interpolated smoothly between the calculated directions. The conductivity mass is from the carriers' mean squared speed in those bands, by Boltzmann's weights. Their kT is set to two fifths of the phonons' energy, so that a parabolic band's current would be carried at that energy.", "For the coupling and the range of masses, a band is taken as a parabola in each direction, which understates α and the polaron's mass where it flattens further out. Where it doesn't reach the phonons' energy, the parabola is fitted where it comes nearest to that, and is rough. In the coupling, a split-off band counts by its Boltzmann factor at 300 K, or is left out if it's over 0.04 eV away and flat in some direction. A polaron's mass is the conductivity mass times the factor that Feynman's whole solution gives for the ellipsoid that best fits its band.", "The lowest vibration at Γ, at 27 cm⁻¹, is too near zero to tell whether the crystal would distort.", "In this method a strain lowers the structure's energy, so it is mechanically unstable, and these values are for it undistorted.", "The remaining notes are on the crystal's structure and ground state.", "The crystal's relaxation moved far from the starting structure.", "Another structure of this formula, one from the Materials Project in space group R3, lies 19 meV per atom below the crystal."]}, "run_times": {"this_property": ["r²SCAN+rVV10 finite-difference Γ-point phonons with their ground state (11 atoms, 80 k-points): 33 s on 16 vCPUs (AMD EPYC).", "r²SCAN DFPT permittivity and Born charges with their ground state (11 atoms, 80 k-points, further k-points of its own for the field's response): 12 s on 16 vCPUs (AMD EPYC).", "r²SCAN+rVV10 single point with band energies, 2 runs (11 atoms, 80 k-points): 13 s (bands at 56 k-points) and 18 s (bands at 21 k-points) on 4 vCPUs.", "r²SCAN+rVV10 single point with band energies (11 atoms, 80 k-points, bands at 196 k-points): 27 s on 16 vCPUs (Intel Xeon).", "Together these used 21 vCPU-minutes."]}}